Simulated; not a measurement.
{"formula": "InGaAs2", "space_group": "I-42d", "property": "spin–orbit splittings at the band edges", "method": {"name": "r²SCAN with spin–orbit coupling", "program": "dft", "known_error": "In our tests on 11 semiconductors with no atom heavier than tellurium, r²SCAN's split-off energies were typically 5% under the measured ones (in Carrier and Wei, arXiv:cond-mat/0403409), while its gaps are usually too narrow, and its spin splittings have had only one test against measurement (Sakano et al., arXiv:1205.3005)."}, "notes": ["The bands, and so the gap, were made self-consistent with spin–orbit coupling, with no atom moved."], "caution": "The crystal's structure or ground state is in some doubt; see the notes after the results.", "structure": {"cell": {"a": 5.875, "c": 11.656}, "sites": [["In", "4a", 0, 0, 0], ["Ga", "4b", 0, 0, 0.5], ["As", "8d", 0.2757, 0.25, 0.125]], "relaxed_in": "r²SCAN+rVV10", "starting_structure": "a calculated one from the Alexandria database"}, "values": {"r²SCAN_gap_without_the_coupling_eV": 0.53, "r²SCAN_gap_with_the_coupling_eV": 0.43, "valence_top_at": "Γ", "conduction_bottom_at": "Γ", "valence_split_off_energy_eV": 0.33, "valence_spin_splitting_meV": 0, "valence_spin_splitting_coefficient_α_eV_Å": "under 0.05", "conduction_spin_splitting_meV": 0, "conduction_spin_splitting_coefficient_α_eV_Å": "under 0.05"}, "measured": ["Measured on Ga0.5In0.5As (alloy, F-43m): band gap 0.75 eV.", "Measured on Ga0.5In0.5As (alloy, F-43m): band gap 0.81 eV."], "ground_state": {"method": "r²SCAN+rVV10", "program": "dft", "energy_above_hull_meV_per_atom": 8, "magnetic_order": "none"}, "notes_on_the_results": {"notes": ["Without the coupling, the valence edge at Γ has three levels within 14 meV. With it, the second pair of levels there lies 8.3 meV lower than the first, and the third 338 meV lower. That fits one threefold level which the crystal field has split, with a split-off energy of 333 meV, though the levels' orbitals weren't examined.", "Without the coupling, the conduction edge isn't a threefold level that lies clear of the other bands, so it gets no split-off energy.", "Spins at the valence edge: the band's two branches lie within 1 meV of each other. Near Γ they have no splitting that is linear in k, or one with a coefficient under 0.05 eV Å.", "Spins at the conduction edge: the band's two branches lie within 1 meV of each other. Near Γ they have no splitting that is linear in k, or one with a coefficient under 0.05 eV Å.", "The remaining notes are on the crystal's structure and ground state.", "Only estimates put some other structures of this formula higher, so one may still be lower. They rest partly on a stored DFT result in the DFT code's r²SCAN, shifted by a fit to the scale of the DFT code's r²SCAN+rVV10, and partly on a structure that a learned potential relaxed, and DFT didn't.", "At its size, the gap in r²SCAN+rVV10 is typically 20 to 40% too narrow, by our tests, and can be under half the real one."]}, "run_times": {"this_property": ["r²SCAN single point, 2 runs (8 atoms): 5 s (75 k-points) and 10 s (200 k-points) on 4 vCPUs (AMD EPYC).", "r²SCAN single point with band energies, 2 runs (8 atoms, 147 k-points): 7 s (bands at 3 k-points) and 25 s (bands at 70 k-points) on 4 vCPUs (AMD EPYC).", "r²SCAN+SOC single point with band energies (8 atoms, 75 k-points, with a search for the band edges): 90 s on 16 vCPUs (Intel Xeon).", "Together these used 27 vCPU-minutes."]}}